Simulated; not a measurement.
{"formula": "YScO2S", "space_group": "P4mm", "property": "second-order optical susceptibility", "method": {"name": "r²SCAN perturbation theory to third order, for the electrons at low frequency with the ions held", "program": "The DFT code, with our own scripts for the figures over directions", "known_error": "In our tests on 17 crystals with gaps over 1.5 eV in r²SCAN, a main entry was typically 15% from the one measured with infrared light and at worst 3 times it, in NaNO₂, and small entries were far rougher."}, "notes": ["The response has local fields but no excitons, and keeps r²SCAN's own gap, which is about 3.8 eV on its k-mesh, though a mesh can miss the band edges.", "d is half of χ⁽²⁾, in Voigt's notation with x, y and z along a, b and c. Symmetry, and Kleinman's at low frequency, gives the entries that aren't listed, and all change sign in the inverted crystal.", "A powder's d is Kurtz and Perry's root mean square over orientations, which ignores phase matching. The largest d is a size, without its sign.", "Miller's ratio is the powder's d over the cube of the mean linear susceptibility.", "The remaining notes are on the crystal's structure and ground state.", "The gap in r²SCAN is typically 20 to 30% too narrow, by our tests."], "values": {"powder_d_pm_per_V": 8.14, "largest_d_with_pump_and_harmonic_polarised_alike_pm_per_V": 17.5, "light_polarised_for_that_d": "along c", "d_pm_per_V": {"d33": 17.5, "d31": -6.3}, "refractive_indices_for_light_polarised": {"across c": 2.14, "along c": 2.123}, "miller_ratio_pm_per_V": 0.181}, "structure": {"cell": {"a": 3.82, "c": 5.832}, "sites": [["Y", "1a", 0, 0, 0], ["Sc", "1b", 0.5, 0.5, 0.3408], ["O", "2c", 0.5, 0, 0.2156], ["S", "1b", 0.5, 0.5, 0.7695]], "relaxed_in": "r²SCAN", "starting_structure": "a calculated one from the Open Quantum Materials Database"}, "ground_state": {"method": "r²SCAN", "program": "dft", "energy_above_hull_meV_per_atom": 38, "magnetic_order": "none"}, "run_times": {"this_property": ["r²SCAN DFPT Raman tensors and χ⁽²⁾ with their ground state (5 atoms, 48 k-points, 320-point k-mesh for the density and further k-points of its own for the field's response): 32 s on 16 vCPUs (Intel Xeon)."]}}